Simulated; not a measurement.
{"material": "amorphous HfO₂", "defect": "Ca in place of Hf", "method": "These results are calculated by density functional theory, in the hybrid HSE06 unless a key names another functional. The film is modelled by 6 periodic cells, with no surface, which were chosen from 12 for a low energy and a wide gap. First the learned potential PET-MAD-S 1.6 quenched them from the melt at about 70 K/ps, with springs to keep hot anions from pairing. r²SCAN then aged each by keeping whichever of over 100 local disturbances lowered it, and r²SCAN+rVV10 relaxed it to zero stress. Plain r²SCAN then relaxed its atoms once more. Each site is a random Hf atom of a cell. The film only relaxes about the defect, and isn't melted or annealed with it, so an impurity that was there during growth may be bonded otherwise. Our plane-wave PAW DFT code relaxed each charge at fixed volume and spin, first in r²SCAN (500 eV) from distorted starts and from the neighbouring charges' structures, and then in HSE06 (450 eV) from the best of those, at Γ. Spin–orbit coupling and zero-point motion are left out. Charged cells have Kumagai and Oba's correction, and vertical levels that of Gake et al., both in our own code, with the film's dielectric constants from perturbation theory in r²SCAN, at Γ in one to three of its cells.", "known_error": "In our tests, mostly on vacancies, H and main-group guests in oxides and nitrides, a site's thermodynamic level in HSE06 moved by 0.05 eV in VASP at the same structures (root mean square), by 0.2 in a cell four times as large, and by 0.2 with 60% more starts, which moved a mean of six sites by 0.1. Most hardly moved, and a few by 1 eV or more. Those starts moved HSE06's vertical levels by 0.4 eV, and formation energies in both HSE06 and r²SCAN by 0.2, apart from two sites in Si₃N₄. Where we compared them, HSE06's gaps of such cells lay from about 1.5 eV under measured ones (SiO₂ and AlN) to about 1 over (Nb₂O₅), so whether a level near an edge is in a real film's gap isn't settled.", "check_against_measurements": "In HSE06, eleven vertical levels in amorphous oxides were 0.9 eV from measured absorption, photoemission and detrapping energies (root mean square), which misses our bar of 0.6, though an absorption also has the attraction that these leave out. The error in a change was 1.2 eV, against 2.1 for predicting none. HSE06's thermodynamic levels in two silicate glasses failed against redox potentials in melts: under 80% of pairs were in order, and changes were worse than predicting none. A melt compensates each charge and these cells don't, and the errors follow the defect's charge, by about 1 eV for each unit.", "definitions": "A level is the Fermi level at which two relaxed charges are equal in energy, whatever barrier lies between them. A vertical level keeps the atoms of its first charge, and has no attraction between electron and hole. Each method's edges are its own highest filled and lowest empty levels of the same cell with nothing added. They can be tail states, and they and the film's own traps can lie on the miscoordinated atoms that a fast quench leaves. U is the level at which a charge gains an electron less that at which it loses one. It is given only at sites where every carrier is on or beside the defect, and the spin on the Ca changes in both steps with no bond between anions made or broken, so its mean needn't be the difference of the mean levels. A carrier counts as spread if under about half of it lies in a sphere of 15 atoms' volume. So small a cell can't hold a shallow, hydrogen-like state. A state with no unpaired electron is spin-restricted. Each method has its own state of each charge, which is the lowest that it found, except that one with a spread carrier has to be 0.7 eV lower to count, and one with a carrier trapped elsewhere 0.5 eV. Charges that weren't tried can be lower, as the film itself can trap further carriers. A bond is any contact within 0.45 Å of the covalent radii's sum that no third atom bridges at over 80°. Formation energies have the Fermi level at the method's own valence edge, and exchange atoms with fcc Ca and hcp Hf. They leave out what the glass itself gained, where undoing the defect shows a gain. If the Ca held all the change, its formal valence would be the charge plus 4. An atom's spin or share is that in its Voronoi cell.", "charges_tried": ["0", "−1", "−2"], "site": "5 of 6", "place_angstrom": [10.66, 5.91, 9.07], "bonds_of_the_Hf_that_was_there_in_r2scan": "O at 2.00, O at 2.03, O at 2.06, O at 2.10, O at 2.19, O at 2.24, O at 2.40 Å", "the_host_cells_atoms_by_number_of_bonds_in_r2scan": {"Hf": {"5": 1, "6": 17, "7": 16, "8": 1, "9": 1}, "O": {"2": 2, "3": 48, "4": 22}}, "structure_before_relaxing_made_from_the_r2scan_host": {"lattice_angstrom": [[11.121, 0.202, -0.323], [0.203, 11.042, -0.149], [-0.323, -0.149, 10.817]], "positions_angstrom": {"Hf1": [4.98, 5.27, 3.17], "Hf2": [10.78, 9.32, 4.62], "Hf3": [8.72, 0.39, 9.89], "Hf4": [2.32, 7.56, 9.04], "Hf5": [1.1, 0.61, 3.82], "Hf6": [5.89, 2.84, 9.09], "Hf7": [9.4, 3.11, 7.99], "Hf8": [2.0, 3.44, 8.98], "Hf9": [10.93, 4.09, 4.29], "Hf10": [3.6, 10.79, 1.56], "Hf11": [7.27, 9.58, 3.83], "Hf12": [7.41, 6.51, 8.43], "Hf13": [3.95, 2.83, 0.96], "Hf14": [3.06, 3.45, 5.33], "Hf15": [5.07, 8.08, 0.46], "Hf16": [4.77, 7.04, 6.09], "Hf17": [9.9, 5.91, 1.85], "Hf18": [1.32, 6.04, 6.31], "Hf19": [1.15, 1.34, 0.29], "Hf20": [9.69, 2.65, 1.61], "Hf21": [2.74, 8.35, 3.7], "Hf22": [10.43, 8.99, 8.41], "Hf23": [6.66, 0.23, 1.15], "Hf24": [2.11, 5.66, 0.87], "Hf25": [8.87, 1.4, 5.24], "Hf26": [3.83, 10.67, 5.91], "Hf27": [0.79, 0.04, 7.75], "Hf28": [7.2, 9.42, 6.94], "Hf29": [5.41, 1.33, 4.02], "Hf30": [8.52, 8.48, 0.38], "Hf31": [6.93, 5.32, 0.62], "Hf32": [4.43, 10.72, 9.2], "Hf33": [6.43, 3.91, 5.71], "Hf34": [0.59, 8.79, 1.26], "Hf35": [8.18, 6.65, 5.09], "O36": [8.67, 4.35, 1.07], "O37": [10.14, 7.97, 1.64], "O38": [5.57, 1.1, 10.1], "O39": [9.6, 5.77, 3.84], "O40": [1.12, 7.64, 5.08], "O41": [0.56, 7.69, 10.29], "O42": [5.56, 6.47, 1.66], "O43": [5.19, 10.17, 0.38], "O44": [9.01, 8.42, 4.2], "O45": [1.25, 2.38, 4.8], "O46": [3.94, 3.25, 9.78], "O47": [5.96, 7.8, 7.59], "O48": [0.91, 9.47, 3.23], "O49": [6.46, 4.76, 9.46], "O50": [1.7, 5.43, 9.55], "O51": [2.92, 0.15, 7.9], "O52": [0.31, 6.98, 7.92], "O53": [10.58, -0.02, 9.11], "O54": [3.12, 10.57, 3.61], "O55": [3.07, 6.75, 7.3], "O56": [9.07, 7.45, 9.44], "O57": [3.5, 6.95, 0.02], "O58": [9.49, 2.67, 3.74], "O59": [3.82, 1.52, 5.39], "O60": [0.0, 3.83, 8.78], "O61": [4.81, 3.33, 3.99], "O62": [5.56, 10.47, 4.6], "O63": [1.73, 7.18, 2.15], "O64": [0.06, 5.55, 0.54], "O65": [4.97, 1.23, 2.02], "O66": [7.13, 9.21, 1.81], "O67": [4.55, 5.03, 5.66], "O68": [10.21, 1.58, 6.78], "O69": [8.44, 3.38, 6.28], "O70": [6.57, 8.01, 5.03], "O71": [6.51, 7.24, 10.26], "O72": [10.36, 2.31, -0.39], "O73": [5.53, 10.49, 7.42], "O74": [10.8, 5.14, 6.0], "O75": [7.87, 2.03, 8.84], "O76": [2.0, 3.34, 0.27], "O77": [7.16, 0.42, 3.14], "O78": [8.53, 7.67, 6.91], "O79": [7.39, 10.06, 10.35], "O80": [1.75, 4.89, 4.66], "O81": [3.7, 8.69, 5.56], "O82": [8.36, -1.0, 8.35], "O83": [6.99, 5.67, 6.59], "O84": [2.42, 1.56, 2.18], "O85": [3.38, 4.58, 2.01], "O86": [4.05, 6.82, 4.01], "O87": [1.18, 1.61, 9.02], "O88": [6.84, 5.29, 4.09], "O89": [5.77, 3.83, 1.31], "O90": [3.92, 8.78, 2.04], "O91": [2.39, 3.99, 7.09], "O92": [8.87, 5.04, 8.53], "O93": [8.27, 1.39, 0.86], "O94": [10.12, 9.84, -0.04], "O95": [8.08, 10.58, 5.48], "O96": [11.11, 1.24, 1.8], "O97": [1.44, 9.28, 8.47], "O98": [1.82, 10.35, 0.72], "O99": [5.49, 3.0, 7.24], "O100": [10.67, 9.74, 6.53], "O101": [1.69, 10.79, 5.66], "O102": [6.91, 2.06, 5.01], "O103": [10.45, 11.26, 4.11], "O104": [3.31, 0.96, -0.1], "O105": [8.13, 6.72, 1.45], "O106": [3.96, 8.71, 9.39], "O107": [11.02, 4.19, 2.27], "Ca108": [10.66, 5.91, 9.07]}}, "gap_in_hse06_ev": 5.72, "gap_in_r2scan_ev": 4.56, "levels": [{"charges": "0/−1", "above_valence_edge_in_hse06_ev": 2.3, "below_conduction_edge_in_hse06_ev": 3.42, "above_valence_edge_in_r2scan_ev": 1.36, "notes_on_hse06": ["Here the spin changes on the atoms beside the Ca, and hardly on the Ca itself."]}, {"charges": "−1/−2", "above_valence_edge_in_hse06_ev": 1.22, "below_conduction_edge_in_hse06_ev": 4.5, "above_valence_edge_in_r2scan_ev": 0.45, "notes_on_hse06": ["Here the spin changes on the atoms beside the Ca, and hardly on the Ca itself."]}, {"charges": "0/−2", "above_valence_edge_in_hse06_ev": 1.76, "below_conduction_edge_in_hse06_ev": 3.96, "above_valence_edge_in_r2scan_ev": 0.91}], "vertical_levels": [{"from_charge": "−1", "to_charge": "−2", "above_valence_edge_in_hse06_ev": 2.91, "below_conduction_edge_in_hse06_ev": 2.8}], "states_in_hse06": [{"charge": "0", "unpaired_electrons": 0, "carriers": "on or beside the defect", "lowest_of_the_charges_tried_at_fermi_levels": "below 1.76 eV", "formation_energy_in_r2scan_ev": 5.62, "bonds_of_the_added_Ca": "O at 2.17, O at 2.20, O at 2.28, O at 2.29, O at 2.34, O at 2.48, O at 2.79 Å", "new_bonds_between_anions": ["O60–O87 at 1.44 Å"], "other_minima": [{"uncorrected_energy_over_this_in_hse06_ev": 0.4, "unpaired_electrons": 0, "carriers": "some trapped elsewhere in the film"}, {"uncorrected_energy_over_this_in_hse06_ev": 0.77, "unpaired_electrons": 2, "carriers": "some trapped elsewhere in the film"}], "unpaired_electrons_tried_in_either_method": [0, 2], "starts": {"HSE06": 3, "r²SCAN": 27}, "largest_force_ev_per_angstrom": 0.033, "relaxed_positions_of_atoms_that_moved_over_0.15_angstrom": {"Hf6": [6.1, 2.83, 9.1], "Hf7": [9.44, 3.25, 7.64], "Hf8": [2.35, 3.54, 9.01], "Hf9": [10.77, 3.97, 4.47], "Hf19": [1.19, 1.44, 0.49], "Hf25": [8.79, 1.27, 5.14], "O39": [9.7, 5.78, 4.06], "O46": [4.14, 3.28, 9.9], "O51": [2.82, 0.31, 7.91], "O58": [9.4, 2.54, 3.69], "O60": [0.27, 3.07, 8.78], "O64": [0.17, 5.56, 0.79], "O68": [10.19, 1.55, 6.59], "O69": [8.51, 3.49, 5.93], "O72": [10.42, 2.23, -0.26], "O74": [10.89, 4.79, 6.37], "O75": [8.04, 2.09, 8.67], "O80": [1.57, 4.82, 4.74], "O87": [1.03, 1.86, 8.97], "O89": [5.77, 3.94, 1.46], "O91": [2.53, 3.9, 7.08], "O92": [8.82, 4.95, 8.4], "O99": [5.57, 3.1, 7.32], "O102": [6.81, 1.96, 5.19], "O107": [10.93, 4.13, 2.45]}}, {"charge": "−1", "unpaired_electrons": 1, "carriers": "on or beside the defect", "formation_energy_in_r2scan_ev": 6.98, "correction_included_in_hse06_ev": 0.26, "bonds_of_the_added_Ca": "O at 2.16, O at 2.21, O at 2.23, O at 2.26, O at 2.31, O at 2.36, O at 2.48 Å", "atoms_with_most_spin": [{"atom": "O92", "spin": 0.86, "from_the_added_atom_angstrom": 2.3, "bonds": "Hf at 2.23, Ca at 2.26, Hf at 2.32 Å"}], "other_minima": [{"uncorrected_energy_over_this_in_hse06_ev": -0.28, "unpaired_electrons": 1, "carriers": "some trapped elsewhere in the film"}, {"uncorrected_energy_over_this_in_hse06_ev": 0.31, "unpaired_electrons": 1, "carriers": "some trapped elsewhere in the film"}], "unpaired_electrons_tried_in_either_method": [1], "starts": {"HSE06": 4, "r²SCAN": 13}, "largest_force_ev_per_angstrom": 0.024, "relaxed_positions_of_atoms_that_moved_over_0.15_angstrom": {"Hf6": [6.08, 2.77, 9.08], "Hf7": [9.96, 2.78, 8.06], "Hf9": [10.57, 4.12, 4.52], "Hf14": [2.91, 3.38, 5.32], "Hf18": [1.0, 6.34, 6.33], "Hf33": [6.21, 4.04, 5.74], "O39": [9.24, 5.51, 3.69], "O47": [5.92, 7.6, 7.59], "O49": [6.62, 4.71, 9.46], "O50": [1.88, 5.38, 9.57], "O52": [0.36, 7.12, 8.04], "O55": [2.9, 6.8, 7.23], "O58": [9.33, 2.56, 3.6], "O59": [3.8, 1.51, 5.22], "O60": [0.22, 4.0, 8.13], "O64": [0.2, 5.46, 0.76], "O67": [4.44, 5.03, 5.92], "O68": [10.18, 1.19, 6.82], "O69": [9.34, 3.3, 6.03], "O74": [10.24, 5.94, 5.76], "O75": [8.0, 1.96, 8.71], "O80": [1.42, 4.79, 5.15], "O83": [7.26, 5.46, 6.62], "O87": [0.9, 1.71, 8.93], "O88": [6.66, 5.44, 4.19], "O89": [5.76, 3.93, 1.43], "O91": [2.8, 3.22, 7.18], "O92": [8.85, 4.65, 8.53], "O99": [5.62, 2.91, 7.28], "O102": [6.96, 2.25, 5.09], "O107": [10.93, 4.13, 2.47]}}, {"charge": "−2", "unpaired_electrons": 0, "lowest_of_the_charges_tried_at_fermi_levels": "above 1.76 eV", "formation_energy_in_r2scan_ev": 7.43, "correction_included_in_hse06_ev": 0.68, "bonds_of_the_added_Ca": "O at 2.18, O at 2.21, O at 2.22, O at 2.27, O at 2.33, O at 2.35, O at 2.53 Å", "unpaired_electrons_tried_in_either_method": [0], "starts": {"HSE06": 2, "r²SCAN": 10}, "largest_force_ev_per_angstrom": 0.027, "relaxed_positions_of_atoms_that_moved_over_0.15_angstrom": {"Hf7": [9.62, 3.1, 7.93], "Hf9": [10.58, 4.13, 4.48], "Hf14": [2.92, 3.38, 5.31], "Hf18": [1.05, 6.33, 6.31], "Hf33": [6.24, 4.02, 5.7], "Hf35": [8.31, 6.6, 5.16], "O39": [9.27, 5.55, 3.67], "O45": [1.09, 2.37, 4.8], "O47": [5.94, 7.64, 7.58], "O50": [1.85, 5.37, 9.56], "O52": [0.38, 7.13, 7.99], "O55": [2.93, 6.77, 7.22], "O58": [9.36, 2.56, 3.61], "O59": [3.79, 1.49, 5.24], "O60": [0.2, 3.89, 8.15], "O64": [0.18, 5.47, 0.72], "O67": [4.46, 5.02, 5.83], "O68": [10.14, 1.34, 6.83], "O69": [9.12, 3.42, 5.97], "O74": [10.28, 5.91, 5.75], "O80": [1.44, 4.79, 5.1], "O83": [7.16, 5.54, 6.58], "O88": [6.71, 5.39, 4.13], "O91": [2.79, 3.29, 7.18], "O92": [8.78, 4.82, 8.51], "O102": [6.95, 2.19, 5.1], "O107": [10.94, 4.15, 2.45]}}]}